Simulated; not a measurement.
{"formula": "K2GdF5", "space_group": "Pnma", "property": "Mössbauer parameters", "of": {"nucleus": "155Gd"}, "method": {"name": "r²SCAN", "program": "dft", "known_error": "In our tests its isomer shifts missed 17 measured ones by 0.02 mm/s on average, of a range of 0.7."}, "notes": ["The parameters are for atoms at rest. Velocities are for the γ ray of 86.5 keV. The coupling is eQVzz, for the ground level's tabulated quadrupole moment Q of +1270 mb (Stone, IAEA, INDC(NDS)-0833, 2021).", "The isomer shift is against a source in SmPd₃, from the density at the nucleus by a straight line that is fitted to the measured shifts of 17 sites. Thirteen of those sites are in closely related silicides, and none is in an oxide. In our tests on three metals, Vzz was 0.4 to 1.6 times the measured one.", "Spin–orbit coupling is left out, which can move the gradients at and beside Gd. In our tests it moved some heavy elements' by next to nothing, and Bi's in Bi₂Se₃ by over half.", "The gradients are those of the magnetic state, whose order, uneven filling of the orbitals or slight distortion can give a site a gradient or an asymmetry that the structure's symmetry forbids.", "The remaining notes are on the crystal's structure and ground state.", "The gap of a halide in r²SCAN is typically 25 to 35% too narrow, by our tests.", "r²SCAN can choose the wrong magnetic order, or give one to a crystal that really has none."], "caution": "The crystal's structure or ground state is in some doubt; see the notes after the results.", "structure": {"cell": {"a": 10.749, "b": 7.357, "c": 6.59}, "sites": [["K", "8d", 0.1711, 0.0035, 0.0341], ["Gd", "4c", 0.0034, 0.25, 0.5665], ["F", "4c", 0.0111, 0.25, 0.9037], ["F", "4c", 0.17, 0.25, 0.3652], ["F", "4c", 0.303, 0.25, 0.8344], ["F", "8d", 0.079, 0.5343, 0.6493]], "relaxed_in": "r²SCAN", "starting_structure": "a calculated one from the Materials Project"}, "values": {"sites": {"Gd": {"isomer_shift_mm_per_s": 0.58, "quadrupole_coupling_mm_per_s": -4.72, "Vzz_1e21_V_per_m2": -10.7, "asymmetry": 0.49, "Vzz_axis": "at 34° to its shortest bond (to F)"}}}, "ground_state": {"method": "r²SCAN", "program": "dft", "energy_above_hull_meV_per_atom": 0, "magnetic_order": "antiferromagnetic", "kind_of_order_is_decided_in_this_method": false}, "notes_on_the_results": {"notes": ["No hyperfine field is given, since in our tests at Eu and Gd its contact part was 3 to 8 times the whole measured field.", "The remaining notes are on the crystal's structure and ground state.", "The magnetic order is undecided, since the lowest states are too close to rank with confidence."]}, "run_times": {"this_property": ["r²SCAN single point with electric field gradients (32 atoms, 90 k-points, spin-polarised): 78 s on 16 vCPUs (AMD EPYC)."]}}